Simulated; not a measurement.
{"material": "Ta₃Au on Si(110)", "family": "metallic compounds on silicon and germanium", "design": {"semiconductor": "Si", "face": "(110)", "contact": "Ta3Au"}, "name": "Ta₃Au on Si(110)", "semiconductor": "Si", "semiconductor_face": "(110)", "contact": "Ta3Au", "contact_structure": "relaxed from COD 1510309", "contact_space_group": "Pm-3n", "spin": "none, so any magnetic order is left out", "terminating_element": null, "segregated_element": null, "method": "Periodic cells of alternating semiconductor and contact, each with two interfaces and its own orientation of the contact, which takes the strain. The learned potential PET-MAD chose each cell's endings and arrangement. Our DFT code then relaxed all but the semiconductor's middle in r²SCAN (PAW, 480 eV). A barrier joins r²SCAN's Fermi level to the bulk's HSE06 band edges through the electrostatic potential in that middle, with spin–orbit coupling in the valence edge. It and the interface energy are means of the cell's two interfaces. The interface energy is against the bulk semiconductor and the strained contact, whose strain energy is the learned potential's, at the chemical potentials given, which are in the middle of any range that is left free, and against the pure element for any added atoms. That with no reservoir has each cell at the potentials that favour it least, of those that the two crystals allow. A relaxation has settled once its forces are under 0.12 eV/Å and the next step promises under 0.03 eV, or once they are under 0.35 eV/Å and two steps have gained under 0.03 eV.", "check_against_measurements": {"summary": "This method failed its comparison with measurements on such contacts. Against published barriers of 12 compound contacts on Si and Ge, half of them sputtered nitrides and most with one reading, it was 0.30 eV off (root mean square). The difference between two contacts was 0.36 eV off, which is worse than the 0.26 eV of predicting none, and had the right sign in only 7 of 18 pairs that differ by 0.2 eV or more. Three of the nitrides, including the worst miss, had an amorphous layer at the interface, which the calculation lacks, but it fails without them too. SiGe and interface energies are unchecked. So these values are this method's, and aren't known to be a real contact's.", "properties": {}}, "notes": ["every interface is clean and at 0 K; the search lets the outer 3 to 4 Å of each crystal mix, which for a reactive metal can take up most or all of the contact, as that may be only 11 Å thick", "the search is short and can miss the lowest arrangement, and the barriers have no image lowering or band bending", "the k-mesh is shifted to leave out the zone's centre, so states at a band's very edge aren't sampled; a negative barrier means that the Fermi level lies in the band, and its size is rough", "VASP supplied the band edges' small steps from the k-mesh to the true extrema, and the spin–orbit shift"], "caution": "Some of these results are doubtful; see the notes after them.", "electron_barrier_eV": 0.36, "hole_barrier_eV": 0.76, "hse06_band_gap_eV": 1.12, "interface_energy_J_per_m2": 0.51, "interface_energy_with_no_reservoir_J_per_m2": 0.53, "values_are": "means over the cells", "cells_without_a_result": 0, "barrier_standard_error_eV": 0.07, "barrier_standard_error_is": "from the 0.14 eV by which such a contact's cells usually scatter", "chemical_potentials_against_the_elements_eV": {"Si": 0.0, "Ta": -0.04, "Au": -0.12}, "cells": [{"contact_face": "(110)", "contact_strains_percent": [4.4, 4.4], "area_angstrom2": 41.8, "formula": "Au6Si49Ta24", "electron_barrier_eV": 0.36, "hole_barrier_eV": 0.76, "interface_energy_J_per_m2": 0.27, "rough_electron_barriers_at_the_semiconductors_upper_and_lower_faces_from_the_field_in_its_middle_eV": [0.47, 0.25], "depth_of_the_deepest_atom_whose_bonding_differs_from_the_bulks_angstrom": 3.9, "k_mesh": [6, 4, 1], "largest_force_eV_per_angstrom": 0.1, "relaxation_settled": true, "thickest_mixed_layer_angstrom": 2.4, "contact_atoms": 30, "contact_atoms_over_3.6_angstrom_from_the_semiconductors": 13, "structure_from_the_learned_potential": {"lattice_angstrom": [[0.0, 5.44, 0.0], [-7.693, 0.0, 0.0], [1.657, 2.541, 34.945]], "species": ["Au", "Au", "Ta", "Ta", "Ta", "Ta", "Si", "Si", "Ta", "Si", "Si", "Ta", "Ta", "Si", "Si", "Si", "Si", "Si", "Si", "Si", "Si", "Si", "Si", "Si", "Si", "Si", "Si", "Si", "Si", "Si", "Si", "Si", "Si", "Si", "Si", "Si", "Si", "Si", "Si", "Si", "Si", "Si", "Si", "Si", "Si", "Si", "Si", "Si", "Si", "Si", "Si", "Si", "Si", "Si", "Ta", "Si", "Ta", "Si", "Si", "Ta", "Si", "Ta", "Ta", "Au", "Au", "Ta", "Ta", "Ta", "Ta", "Ta", "Ta", "Au", "Au", "Ta", "Ta", "Ta", "Ta", "Ta", "Ta"], "cartesian_positions_angstrom": [[-0.619, 3.907, -14.58], [-4.424, 1.19, -14.392], [-7.223, 1.204, -13.696], [-5.552, 3.916, -13.296], [-2.443, -0.196, -12.774], [-2.399, 2.512, -12.757], [-7.538, 2.733, -11.717], [-7.564, -0.25, -11.701], [-5.195, 1.178, -11.62], [-4.011, 3.817, -11.166], [-2.656, 1.151, -10.576], [-1.601, 3.961, -10.043], [-6.129, 4.089, -9.839], [-6.732, 1.515, -9.569], [-4.487, 0.662, -9.101], [-1.047, 0.761, -8.813], [-3.734, 4.122, -8.032], [-1.76, 2.646, -7.637], [-5.406, 2.444, -7.797], [-7.679, 4.188, -7.746], [-5.739, 1.341, -5.758], [-1.978, 1.341, -5.712], [-3.846, -0.105, -5.861], [-0.01, 0.036, -5.769], [-3.846, 4.08, -3.846], [0.0, 4.08, -3.846], [-1.923, 2.72, -3.846], [-5.77, 2.72, -3.846], [-1.923, 1.36, -1.923], [-5.77, 1.36, -1.923], [0.0, 0.0, -1.923], [-3.846, 0.0, -1.923], [0.0, 4.08, 0.0], [-3.846, 4.08, 0.0], [-5.77, 2.72, 0.0], [-1.923, 2.72, 0.0], [-5.77, 1.36, 1.923], [-1.923, 1.36, 1.923], [-3.846, 0.0, 1.923], [0.0, 0.0, 1.923], [-3.846, 4.08, 3.846], [0.0, 4.08, 3.846], [-1.923, 2.72, 3.846], [-5.77, 2.72, 3.846], [-1.936, 1.355, 5.722], [-5.761, 1.304, 5.728], [-0.022, -0.023, 5.803], [-3.835, -0.062, 5.863], [-5.663, 2.575, 7.654], [-0.199, 4.245, 7.887], [-3.768, 4.151, 7.988], [-1.954, 2.637, 7.688], [-2.013, 0.487, 8.642], [-5.366, 1.136, 9.541], [-6.046, 3.916, 9.729], [-0.6, 5.2, 10.401], [-3.396, 5.195, 10.667], [-2.363, 2.872, 10.97], [-7.338, 1.894, 10.783], [-4.776, 2.359, 11.835], [-5.438, 4.983, 12.159], [-0.084, 3.724, 12.474], [-1.6, 1.05, 12.534], [-2.785, 3.68, 13.494], [-6.7, 1.052, 13.591], [-3.812, 0.874, 14.128], [-5.755, 3.635, 14.353], [-0.914, 2.346, 15.209], [-0.9, 5.069, 15.18], [-5.606, 0.993, 16.143], [-3.799, 3.708, 16.106], [-6.652, 3.723, 16.994], [-2.816, 0.984, 16.906], [-7.682, 0.999, 17.8], [-1.838, 3.705, 17.834], [-4.679, 2.356, 18.762], [-4.686, 5.084, 18.761], [-1.901, 1.0, 19.686], [-7.63, 3.724, 19.611]]}, "structure_relaxed_in_r2scan": {"lattice_angstrom": [[0.0, 5.44, 0.0], [-7.693, 0.0, 0.0], [1.616, 2.537, 34.949]], "species": ["Au", "Au", "Ta", "Ta", "Ta", "Ta", "Si", "Si", "Ta", "Si", "Si", "Ta", "Ta", "Si", "Si", "Si", "Si", "Si", "Si", "Si", "Si", "Si", "Si", "Si", "Si", "Si", "Si", "Si", "Si", "Si", "Si", "Si", "Si", "Si", "Si", "Si", "Si", "Si", "Si", "Si", "Si", "Si", "Si", "Si", "Si", "Si", "Si", "Si", "Si", "Si", "Si", "Si", "Si", "Si", "Ta", "Si", "Ta", "Si", "Si", "Ta", "Si", "Ta", "Ta", "Au", "Au", "Ta", "Ta", "Ta", "Ta", "Ta", "Ta", "Au", "Au", "Ta", "Ta", "Ta", "Ta", "Ta", "Ta"], "cartesian_positions_angstrom": [[-0.6, 3.944, -14.56], [-4.388, 1.136, -14.422], [-7.217, 1.225, -13.726], [-5.55, 3.894, -13.314], [-2.407, -0.216, -12.726], [-2.377, 2.476, -12.755], [-7.528, 2.753, -11.758], [-7.538, -0.266, -11.758], [-5.161, 1.09, -11.648], [-3.991, 3.823, -11.188], [-2.614, 1.169, -10.548], [-1.569, 3.992, -10.074], [-6.12, 4.124, -9.86], [-6.701, 1.58, -9.65], [-4.465, 0.711, -9.071], [-0.946, 0.733, -8.81], [-3.765, 4.137, -8.03], [-1.776, 2.617, -7.67], [-5.468, 2.483, -7.783], [-7.667, 4.122, -7.733], [-5.75, 1.338, -5.756], [-1.99, 1.349, -5.719], [-3.849, -0.101, -5.863], [-0.024, 0.026, -5.781], [-3.846, 4.08, -3.846], [0.0, 4.08, -3.846], [-1.923, 2.72, -3.846], [-5.77, 2.72, -3.846], [-1.923, 1.36, -1.923], [-5.77, 1.36, -1.923], [0.0, 0.0, -1.923], [-3.846, 0.0, -1.923], [0.0, 4.08, 0.0], [-3.846, 4.08, 0.0], [-5.77, 2.72, 0.0], [-1.923, 2.72, 0.0], [-5.77, 1.36, 1.923], [-1.923, 1.36, 1.923], [-3.846, 0.0, 1.923], [0.0, 0.0, 1.923], [-3.846, 4.08, 3.846], [0.0, 4.08, 3.846], [-1.923, 2.72, 3.846], [-5.77, 2.72, 3.846], [-1.932, 1.346, 5.729], [-5.754, 1.322, 5.736], [0.001, -0.019, 5.787], [-3.835, -0.073, 5.877], [-5.723, 2.591, 7.682], [-0.218, 4.289, 7.869], [-3.801, 4.131, 8.006], [-1.953, 2.665, 7.681], [-1.996, 0.497, 8.598], [-5.406, 1.131, 9.538], [-6.07, 3.927, 9.764], [-0.672, 5.147, 10.407], [-3.398, 5.187, 10.58], [-2.327, 2.917, 10.967], [-7.214, 1.756, 10.972], [-4.713, 2.33, 11.8], [-5.342, 4.94, 12.165], [-0.06, 3.733, 12.446], [-1.621, 1.081, 12.539], [-2.81, 3.822, 13.436], [-6.683, 1.036, 13.528], [-3.809, 0.963, 14.173], [-5.753, 3.632, 14.371], [-0.947, 2.346, 15.176], [-0.858, 5.093, 15.19], [-5.621, 1.016, 16.137], [-3.794, 3.715, 16.125], [-6.66, 3.752, 17.002], [-2.814, 0.967, 16.917], [-7.684, 1.031, 17.796], [-1.858, 3.702, 17.818], [-4.681, 2.366, 18.737], [-4.667, 5.084, 18.8], [-1.916, 0.965, 19.697], [-7.686, 3.766, 19.59]]}}, {"contact_face": "(210)", "contact_strains_percent": [4.4, -0.9], "area_angstrom2": 62.8, "formula": "Au10Si75Ta34", "electron_barrier_eV": 0.41, "hole_barrier_eV": 0.71, "interface_energy_J_per_m2": 0.45, "depth_of_the_deepest_atom_whose_bonding_differs_from_the_bulks_angstrom": 3.9, "k_mesh": [6, 2, 1], "largest_force_eV_per_angstrom": 0.116, "relaxation_settled": true, "thickest_mixed_layer_angstrom": 2.5, "contact_atoms": 44, "contact_atoms_over_3.6_angstrom_from_the_semiconductors": 21, "structure_from_the_learned_potential": {"lattice_angstrom": [[0.0, 5.44, 0.0], [-11.539, 0.0, 0.0], [-3.036, 1.824, 35.189]], "species": ["Au", "Ta", "Au", "Ta", "Ta", "Ta", "Ta", "Ta", "Au", "Ta", "Si", "Si", "Si", "Ta", "Si", "Si", "Si", "Ta", "Si", "Si", "Si", "Si", "Si", "Si", "Si", "Si", "Si", "Si", "Si", "Si", "Si", "Si", "Si", "Si", "Si", "Si", "Si", "Si", "Si", "Si", "Si", "Si", "Si", "Si", "Si", "Si", "Si", "Si", "Si", "Si", "Si", "Si", "Si", "Si", "Si", "Si", "Si", "Si", "Si", "Si", "Si", "Si", "Si", "Si", "Si", "Si", "Si", "Si", "Si", "Si", "Si", "Si", "Si", "Si", "Si", "Si", "Si", "Si", "Si", "Si", "Si", "Ta", "Ta", "Si", "Si", "Si", "Si", "Si", "Ta", "Ta", "Ta", "Ta", "Si", "Au", "Ta", "Au", "Ta", "Au", "Ta", "Ta", "Ta", "Ta", "Ta", "Au", "Ta", "Ta", "Ta", "Ta", "Au", "Ta", "Ta", "Au", "Ta", "Ta", "Ta", "Ta", "Au", "Ta", "Ta"], "cartesian_positions_angstrom": [[-8.778, 1.314, -15.137], [-1.88, 1.353, -14.619], [-0.708, 4.158, -14.163], [-6.507, 2.728, -14.122], [-6.552, -0.011, -13.993], [-3.523, 3.871, -13.791], [-9.376, 4.017, -13.768], [-11.038, 1.34, -13.537], [-4.154, 1.11, -13.049], [-8.542, 1.313, -12.187], [-1.4, 2.686, -12.245], [-5.301, 4.334, -12.024], [-7.67, 4.056, -11.841], [-1.879, -0.013, -11.713], [-6.064, 1.884, -11.704], [-10.701, 5.147, -11.667], [-10.489, 2.85, -11.532], [-3.564, 2.882, -10.989], [-7.668, 0.04, -9.802], [-3.725, 5.237, -9.7], [-9.7, 1.479, -9.697], [-0.086, 0.071, -9.523], [-5.61, 1.208, -9.504], [-1.973, 1.426, -9.471], [-7.708, 4.126, -7.814], [-3.821, 4.047, -7.68], [-11.532, 4.072, -7.68], [-9.59, 2.748, -7.722], [-5.777, 2.734, -7.711], [-1.908, 2.727, -7.561], [-1.924, 1.315, -5.712], [-9.59, 1.367, -5.794], [-5.776, 1.374, -5.776], [0.02, 0.005, -5.757], [-7.68, -0.01, -5.812], [-3.862, -0.002, -5.769], [0.0, 4.08, -3.846], [-7.693, 4.08, -3.846], [-3.846, 4.08, -3.846], [-9.616, 2.72, -3.846], [-5.77, 2.72, -3.846], [-1.923, 2.72, -3.846], [-9.616, 1.36, -1.923], [-5.77, 1.36, -1.923], [-1.923, 1.36, -1.923], [-7.693, 0.0, -1.923], [-3.846, 0.0, -1.923], [0.0, 0.0, -1.923], [-7.693, 4.08, 0.0], [-3.846, 4.08, 0.0], [0.0, 4.08, 0.0], [-5.77, 2.72, 0.0], [-1.923, 2.72, 0.0], [-9.616, 2.72, 0.0], [-5.77, 1.36, 1.923], [-1.923, 1.36, 1.923], [-9.616, 1.36, 1.923], [-3.846, 0.0, 1.923], [0.0, 0.0, 1.923], [-7.693, 0.0, 1.923], [-3.846, 4.08, 3.846], [0.0, 4.08, 3.846], [-7.693, 4.08, 3.846], [-1.923, 2.72, 3.846], [-9.616, 2.72, 3.846], [-5.77, 2.72, 3.846], [-1.897, 1.371, 5.737], [-9.641, 1.373, 5.798], [-5.752, 1.324, 5.757], [-0.008, -0.021, 5.804], [-7.717, 0.025, 5.738], [-3.815, -0.014, 5.781], [-7.809, 4.06, 7.603], [-5.862, 2.73, 7.634], [-1.935, 2.699, 7.668], [-3.891, 4.037, 7.7], [-11.805, 4.559, 8.028], [-9.715, 2.497, 7.892], [-1.799, 0.676, 8.974], [-6.726, 4.905, 9.534], [-5.772, 1.564, 9.66], [-9.407, 4.601, 9.645], [-0.134, 2.448, 9.677], [-3.93, -0.028, 9.674], [-0.277, 4.756, 10.628], [-9.107, 1.87, 10.083], [-2.891, 3.181, 10.766], [-7.162, 3.228, 11.144], [-7.618, 0.544, 11.725], [-4.937, 4.585, 11.904], [-2.098, 0.752, 11.674], [-4.858, 1.89, 12.03], [-0.6, 2.835, 12.15], [-10.548, 0.695, 12.099], [-9.616, 3.392, 12.302], [-2.682, 3.433, 13.291], [-7.261, 3.25, 13.68], [-6.04, 0.484, 14.239], [-3.129, 0.605, 14.235], [-8.882, 0.473, 14.237], [-0.229, 4.574, 14.24], [-0.328, 1.816, 14.437], [-4.958, 3.229, 14.874], [-9.536, 3.178, 15.34], [-2.611, 3.126, 16.038], [-10.072, 0.464, 16.572], [-7.24, 4.587, 16.556], [-7.209, 1.86, 16.536], [-1.457, 0.357, 16.581], [-4.338, 0.498, 16.564], [-0.308, 3.172, 17.192], [-4.896, 3.213, 17.742], [-9.51, 3.221, 18.265], [-5.536, 0.474, 18.864], [-2.576, 4.535, 18.921], [-2.573, 1.809, 18.855], [-8.352, 0.563, 18.921], [-11.316, 0.438, 18.951], [-7.229, 3.26, 19.398]]}, "structure_relaxed_in_r2scan": {"lattice_angstrom": [[0.0, 5.44, 0.0], [-11.539, 0.0, 0.0], [-3.05, 1.785, 35.214]], "species": ["Au", "Ta", "Au", "Ta", "Ta", "Ta", "Ta", "Ta", "Au", "Ta", "Si", "Si", "Si", "Ta", "Si", "Si", "Si", "Ta", "Si", "Si", "Si", "Si", "Si", "Si", "Si", "Si", "Si", "Si", "Si", "Si", "Si", "Si", "Si", "Si", "Si", "Si", "Si", "Si", "Si", "Si", "Si", "Si", "Si", "Si", "Si", "Si", "Si", "Si", "Si", "Si", "Si", "Si", "Si", "Si", "Si", "Si", "Si", "Si", "Si", "Si", "Si", "Si", "Si", "Si", "Si", "Si", "Si", "Si", "Si", "Si", "Si", "Si", "Si", "Si", "Si", "Si", "Si", "Si", "Si", "Si", "Si", "Ta", "Ta", "Si", "Si", "Si", "Si", "Si", "Ta", "Ta", "Ta", "Ta", "Si", "Au", "Ta", "Au", "Ta", "Au", "Ta", "Ta", "Ta", "Ta", "Ta", "Au", "Ta", "Ta", "Ta", "Ta", "Au", "Ta", "Ta", "Au", "Ta", "Ta", "Ta", "Ta", "Au", "Ta", "Ta"], "cartesian_positions_angstrom": [[-8.764, 1.39, -15.171], [-1.869, 1.411, -14.564], [-0.68, 4.244, -14.17], [-6.461, 2.713, -14.185], [-6.62, -0.029, -14.008], [-3.493, 3.908, -13.823], [-9.349, 4.056, -13.75], [-10.98, 1.383, -13.531], [-4.192, 1.099, -13.087], [-8.504, 1.304, -12.165], [-1.243, 2.759, -12.227], [-5.311, 4.365, -12.049], [-7.636, 3.983, -11.817], [-1.837, 0.022, -11.714], [-6.035, 1.957, -11.657], [-10.701, 5.162, -11.667], [-10.412, 2.866, -11.48], [-3.464, 2.944, -11.15], [-7.651, 0.022, -9.825], [-3.731, 5.147, -9.698], [-9.728, 1.476, -9.678], [-0.124, 0.098, -9.533], [-5.587, 1.154, -9.491], [-2.062, 1.448, -9.519], [-7.723, 4.117, -7.816], [-3.826, 4.04, -7.643], [-11.55, 4.064, -7.703], [-9.605, 2.742, -7.71], [-5.776, 2.722, -7.726], [-1.922, 2.698, -7.572], [-1.915, 1.31, -5.712], [-9.608, 1.362, -5.787], [-5.801, 1.38, -5.78], [0.014, -0.016, -5.773], [-7.693, -0.017, -5.817], [-3.875, 0.01, -5.759], [0.0, 4.08, -3.846], [-7.693, 4.08, -3.846], [-3.846, 4.08, -3.846], [-9.616, 2.72, -3.846], [-5.77, 2.72, -3.846], [-1.923, 2.72, -3.846], [-9.616, 1.36, -1.923], [-5.77, 1.36, -1.923], [-1.923, 1.36, -1.923], [-7.693, 0.0, -1.923], [-3.846, 0.0, -1.923], [0.0, 0.0, -1.923], [-7.693, 4.08, 0.0], [-3.846, 4.08, 0.0], [0.0, 4.08, 0.0], [-5.77, 2.72, 0.0], [-1.923, 2.72, 0.0], [-9.616, 2.72, 0.0], [-5.77, 1.36, 1.923], [-1.923, 1.36, 1.923], [-9.616, 1.36, 1.923], [-3.846, 0.0, 1.923], [0.0, 0.0, 1.923], [-7.693, 0.0, 1.923], [-3.846, 4.08, 3.846], [0.0, 4.08, 3.846], [-7.693, 4.08, 3.846], [-1.923, 2.72, 3.846], [-9.616, 2.72, 3.846], [-5.77, 2.72, 3.846], [-1.901, 1.367, 5.742], [-9.637, 1.37, 5.794], [-5.748, 1.339, 5.753], [-0.011, -0.02, 5.801], [-7.713, 0.044, 5.725], [-3.817, -0.013, 5.783], [-7.806, 4.116, 7.604], [-5.87, 2.792, 7.596], [-1.94, 2.682, 7.69], [-3.869, 4.069, 7.73], [-11.83, 4.576, 8.021], [-9.661, 2.424, 7.922], [-1.802, 0.658, 9.008], [-6.655, 4.876, 9.587], [-5.914, 1.612, 9.607], [-9.394, 4.493, 9.645], [-0.158, 2.498, 9.67], [-4.014, 0.006, 9.719], [-0.305, 4.699, 10.754], [-9.07, 1.804, 10.086], [-2.788, 3.203, 10.704], [-7.23, 3.181, 11.138], [-7.602, 0.487, 11.761], [-4.955, 4.496, 11.914], [-2.155, 0.692, 11.658], [-4.823, 1.777, 11.926], [-0.584, 2.775, 12.174], [-10.513, 0.791, 12.009], [-9.598, 3.461, 12.303], [-2.691, 3.359, 13.275], [-7.237, 3.243, 13.651], [-6.003, 0.517, 14.226], [-3.083, 0.555, 14.286], [-8.898, 0.431, 14.274], [-0.195, 4.558, 14.191], [-0.355, 1.802, 14.498], [-4.962, 3.283, 14.908], [-9.517, 3.132, 15.374], [-2.611, 3.067, 16.052], [-10.096, 0.378, 16.572], [-7.251, 4.573, 16.577], [-7.167, 1.845, 16.53], [-1.455, 0.265, 16.624], [-4.349, 0.486, 16.588], [-0.299, 3.093, 17.187], [-4.892, 3.208, 17.768], [-9.505, 3.265, 18.274], [-5.522, 0.496, 18.89], [-2.603, 4.532, 18.95], [-2.548, 1.812, 18.822], [-8.361, 0.605, 18.889], [-11.289, 0.472, 18.972], [-7.222, 3.288, 19.389]]}}, {"contact_face": "(100)", "contact_strains_percent": [4.4, -1.6], "area_angstrom2": 83.7, "formula": "Au19Si105Ta55", "electron_barrier_eV": 0.36, "hole_barrier_eV": 0.76, "interface_energy_J_per_m2": 0.69, "rough_electron_barriers_at_the_semiconductors_upper_and_lower_faces_from_the_field_in_its_middle_eV": [0.29, 0.43], "k_mesh": [4, 4, 1], "largest_force_eV_per_angstrom": 0.119, "relaxation_settled": true, "thickest_mixed_layer_angstrom": 1.4, "contact_atoms": 74, "contact_atoms_over_3.6_angstrom_from_the_semiconductors": 46, "structure_from_the_learned_potential": {"lattice_angstrom": [[-7.693, 0.0, 0.0], [-3.846, -10.879, 0.0], [-1.766, 0.193, 40.223]], "species": ["Au", "Ta", "Au", "Ta", "Ta", "Au", "Ta", "Ta", "Ta", "Ta", "Ta", "Ta", "Ta", "Ta", "Ta", "Ta", "Au", "Ta", "Ta", "Au", "Au", "Si", "Si", "Si", "Au", "Si", "Si", "Si", "Si", "Si", "Si", "Si", "Si", "Si", "Si", "Si", "Si", "Si", "Si", "Si", "Si", "Si", "Si", "Si", "Si", "Si", "Si", "Si", "Si", "Si", "Si", "Si", "Si", "Si", "Si", "Si", "Si", "Si", "Si", "Si", "Si", "Si", "Si", "Si", "Si", "Si", "Si", "Si", "Si", "Si", "Si", "Si", "Si", "Si", "Si", "Si", "Si", "Si", "Si", "Si", "Si", "Si", "Si", "Si", "Si", "Si", "Si", "Si", "Si", "Si", "Si", "Si", "Si", "Si", "Si", "Si", "Si", "Si", "Si", "Si", "Si", "Si", "Si", "Si", "Si", "Si", "Si", "Si", "Si", "Si", "Si", "Si", "Si", "Si", "Si", "Si", "Si", "Si", "Si", "Ta", "Si", "Ta", "Si", "Si", "Ta", "Si", "Si", "Si", "Ta", "Si", "Si", "Ta", "Ta", "Ta", "Ta", "Au", "Ta", "Ta", "Au", "Au", "Ta", "Ta", "Ta", "Ta", "Ta", "Ta", "Au", "Au", "Au", "Ta", "Ta", "Ta", "Ta", "Ta", "Ta", "Ta", "Ta", "Ta", "Ta", "Ta", "Ta", "Au", "Au", "Au", "Ta", "Ta", "Ta", "Ta", "Ta", "Ta", "Au", "Au", "Au", "Ta", "Ta", "Ta", "Ta", "Ta", "Ta"], "cartesian_positions_angstrom": [[-2.732, -1.904, -16.385], [-7.598, -9.923, -16.212], [-10.458, -9.089, -16.155], [-5.593, -0.978, -16.194], [-7.539, -2.774, -16.173], [-6.561, -5.539, -16.112], [-1.722, -4.663, -16.108], [-5.555, -8.236, -16.084], [-3.732, -6.374, -16.002], [-4.679, -3.672, -14.695], [-0.703, -0.096, -14.657], [-8.519, -7.329, -14.551], [-3.654, -0.915, -14.018], [-1.739, -2.721, -13.924], [-9.405, -10.035, -13.722], [-7.64, -4.615, -13.649], [-6.554, -9.177, -13.628], [-3.748, -8.318, -13.523], [-5.606, -6.362, -13.503], [-6.555, -1.954, -13.55], [-2.751, -5.469, -13.497], [-3.756, -2.806, -12.266], [-11.087, -10.864, -12.064], [-5.709, -4.071, -12.059], [-1.844, -0.652, -11.9], [-9.442, -8.186, -11.757], [-7.684, -6.526, -11.763], [-1.601, -3.853, -11.699], [-4.664, -0.602, -11.688], [-5.744, -8.092, -11.555], [-3.723, -6.648, -11.521], [-3.863, -10.659, -9.698], [-5.753, -4.25, -9.669], [-9.62, -9.27, -9.594], [-5.827, -9.374, -9.583], [-7.786, -10.724, -9.581], [-7.633, -5.621, -9.531], [-3.812, -5.544, -9.461], [-1.836, -4.283, -9.45], [-7.664, -1.319, -7.845], [-5.766, -2.725, -7.839], [-3.857, -1.348, -7.768], [-1.903, -2.671, -7.752], [-5.769, -8.17, -7.572], [-9.617, -8.125, -7.582], [-7.671, -6.846, -7.579], [-3.856, -6.837, -7.548], [-9.609, -9.56, -5.745], [-5.757, -9.586, -5.732], [-5.778, -4.023, -5.818], [-1.916, -4.032, -5.793], [-7.688, -5.397, -5.749], [-3.855, -5.379, -5.734], [-3.847, -0.041, -5.786], [0.019, -0.048, -5.814], [-7.693, -6.8, -3.846], [-3.846, -6.8, -3.846], [-3.846, -1.36, -3.846], [-7.693, -1.36, -3.846], [-5.77, -2.72, -3.846], [-1.923, -2.72, -3.846], [-5.77, -8.159, -3.846], [-9.616, -8.159, -3.846], [-5.77, -4.08, -1.923], [-1.923, -4.08, -1.923], [-5.77, -9.519, -1.923], [-9.616, -9.519, -1.923], [-3.846, 0.0, -1.923], [0.0, 0.0, -1.923], [-3.846, -5.44, -1.923], [-7.693, -5.44, -1.923], [-3.846, -1.36, 0.0], [-7.693, -1.36, 0.0], [-3.846, -6.8, 0.0], [-7.693, -6.8, 0.0], [-5.77, -8.159, 0.0], [-9.616, -8.159, 0.0], [-1.923, -2.72, 0.0], [-5.77, -2.72, 0.0], [-5.77, -9.519, 1.923], [-9.616, -9.519, 1.923], [-1.923, -4.08, 1.923], [-5.77, -4.08, 1.923], [-3.846, -5.44, 1.923], [-7.693, -5.44, 1.923], [0.0, 0.0, 1.923], [-3.846, 0.0, 1.923], [-3.846, -6.8, 3.846], [-7.693, -6.8, 3.846], [-7.693, -1.36, 3.846], [-3.846, -1.36, 3.846], [-1.923, -2.72, 3.846], [-5.77, -2.72, 3.846], [-9.616, -8.159, 3.846], [-5.77, -8.159, 3.846], [-1.941, -4.115, 5.748], [-5.763, -4.067, 5.8], [-9.609, -9.521, 5.732], [-5.783, -9.501, 5.807], [-0.006, 0.023, 5.735], [-3.844, -0.005, 5.807], [-7.686, -5.427, 5.772], [-3.867, -5.456, 5.774], [-7.704, -1.45, 7.555], [-9.644, -8.138, 7.613], [-3.816, -1.407, 7.729], [-1.923, -2.784, 7.666], [-7.722, -6.79, 7.703], [-5.786, -8.132, 7.746], [-3.871, -6.79, 7.722], [-5.758, -2.74, 7.775], [-9.638, -9.719, 9.306], [-0.139, -0.082, 9.377], [-7.711, -5.433, 9.631], [-1.999, -4.031, 9.656], [-3.882, -5.445, 9.649], [-5.714, -9.382, 9.759], [-3.853, -0.32, 9.801], [-5.801, -4.036, 9.768], [-8.064, -8.966, 11.148], [-0.501, -1.351, 11.375], [-11.085, -9.675, 11.494], [-2.668, -2.756, 11.551], [-5.323, -0.598, 11.674], [-7.724, -3.829, 11.777], [-5.576, -8.172, 11.873], [-7.474, -6.483, 11.766], [-3.866, -6.43, 11.777], [-6.482, -10.922, 12.299], [-5.304, -3.65, 12.335], [-9.649, -7.602, 12.539], [-7.249, -0.853, 13.724], [-5.604, -6.069, 13.697], [-3.41, -4.469, 13.752], [-9.26, -9.862, 13.83], [-4.467, -1.695, 13.829], [-1.61, -2.515, 13.858], [-7.33, -8.102, 13.914], [-4.547, -9.092, 13.978], [-8.453, -5.369, 13.927], [-6.45, -3.509, 14.818], [-2.686, -7.173, 14.985], [-6.495, -10.794, 15.057], [-3.484, -9.817, 16.422], [-7.327, -6.174, 16.369], [-3.516, -2.596, 16.306], [-0.639, -1.66, 16.342], [-8.371, -8.931, 16.401], [-4.521, -5.303, 16.296], [-5.512, -0.846, 16.33], [-5.484, -8.06, 16.414], [-1.646, -4.461, 16.375], [-6.449, -3.507, 17.546], [-6.427, -10.755, 17.642], [-2.605, -7.118, 17.628], [-7.334, -0.819, 18.927], [-7.347, -8.05, 18.939], [-3.498, -4.443, 18.923], [-1.635, -2.572, 18.895], [-9.349, -9.796, 18.965], [-5.499, -6.173, 18.923], [-4.501, -1.696, 18.859], [-4.511, -8.943, 18.967], [-8.349, -5.322, 18.949], [-6.414, -3.504, 20.201], [-6.444, -10.753, 20.256], [-2.585, -7.119, 20.27], [-3.5, -9.791, 21.52], [-7.348, -6.194, 21.53], [-3.488, -2.577, 21.397], [-0.662, -1.687, 21.477], [-8.324, -8.915, 21.52], [-4.52, -5.316, 21.555], [-5.504, -0.819, 21.408], [-5.494, -8.045, 21.521], [-1.649, -4.459, 21.529], [-6.462, -3.518, 22.832], [-6.411, -10.742, 22.858], [-2.58, -7.108, 22.931]]}, "structure_relaxed_in_r2scan": {"lattice_angstrom": [[-7.693, 0.0, 0.0], [-3.846, -10.879, 0.0], [-1.766, 0.183, 40.277]], "species": ["Au", "Ta", "Au", "Ta", "Ta", "Au", "Ta", "Ta", "Ta", "Ta", "Ta", "Ta", "Ta", "Ta", "Ta", "Ta", "Au", "Ta", "Ta", "Au", "Au", "Si", "Si", "Si", "Au", "Si", "Si", "Si", "Si", "Si", "Si", "Si", "Si", "Si", "Si", "Si", "Si", "Si", "Si", "Si", "Si", "Si", "Si", "Si", "Si", "Si", "Si", "Si", "Si", "Si", "Si", "Si", "Si", "Si", "Si", "Si", "Si", "Si", "Si", "Si", "Si", "Si", "Si", "Si", "Si", "Si", "Si", "Si", "Si", "Si", "Si", "Si", "Si", "Si", "Si", "Si", "Si", "Si", "Si", "Si", "Si", "Si", "Si", "Si", "Si", "Si", "Si", "Si", "Si", "Si", "Si", "Si", "Si", "Si", "Si", "Si", "Si", "Si", "Si", "Si", "Si", "Si", "Si", "Si", "Si", "Si", "Si", "Si", "Si", "Si", "Si", "Si", "Si", "Si", "Si", "Si", "Si", "Si", "Si", "Ta", "Si", "Ta", "Si", "Si", "Ta", "Si", "Si", "Si", "Ta", "Si", "Si", "Ta", "Ta", "Ta", "Ta", "Au", "Ta", "Ta", "Au", "Au", "Ta", "Ta", "Ta", "Ta", "Ta", "Ta", "Au", "Au", "Au", "Ta", "Ta", "Ta", "Ta", "Ta", "Ta", "Ta", "Ta", "Ta", "Ta", "Ta", "Ta", "Au", "Au", "Au", "Ta", "Ta", "Ta", "Ta", "Ta", "Ta", "Au", "Au", "Au", "Ta", "Ta", "Ta", "Ta", "Ta", "Ta"], "cartesian_positions_angstrom": [[-2.751, -1.94, -16.364], [-7.637, -9.941, -16.224], [-10.491, -9.098, -16.156], [-5.62, -1.002, -16.156], [-7.578, -2.787, -16.172], [-6.56, -5.532, -16.115], [-1.728, -4.678, -16.153], [-5.583, -8.238, -16.164], [-3.724, -6.411, -16.052], [-4.696, -3.701, -14.675], [-0.686, -0.11, -14.744], [-8.535, -7.37, -14.604], [-3.611, -0.866, -13.998], [-1.709, -2.681, -13.863], [-9.409, -10.013, -13.672], [-7.661, -4.656, -13.625], [-6.54, -9.164, -13.707], [-3.759, -8.346, -13.496], [-5.606, -6.346, -13.509], [-6.568, -1.981, -13.586], [-2.741, -5.492, -13.609], [-3.76, -2.806, -12.242], [-11.027, -10.976, -12.028], [-5.704, -4.062, -12.083], [-1.84, -0.447, -11.916], [-9.436, -8.184, -11.722], [-7.691, -6.529, -11.734], [-1.725, -4.027, -11.726], [-4.697, -0.712, -11.645], [-5.745, -8.089, -11.574], [-3.684, -6.597, -11.555], [-3.833, -10.672, -9.693], [-5.759, -4.231, -9.687], [-9.607, -9.26, -9.585], [-5.804, -9.371, -9.599], [-7.77, -10.726, -9.594], [-7.638, -5.619, -9.522], [-3.834, -5.564, -9.459], [-1.868, -4.3, -9.442], [-7.664, -1.315, -7.84], [-5.763, -2.717, -7.847], [-3.852, -1.338, -7.771], [-1.902, -2.664, -7.764], [-5.778, -8.19, -7.573], [-9.616, -8.119, -7.572], [-7.664, -6.844, -7.566], [-3.874, -6.847, -7.543], [-9.612, -9.558, -5.741], [-5.761, -9.594, -5.727], [-5.775, -4.016, -5.824], [-1.917, -4.028, -5.803], [-7.683, -5.39, -5.744], [-3.857, -5.38, -5.735], [-3.851, -0.043, -5.785], [0.019, -0.047, -5.81], [-7.693, -6.8, -3.846], [-3.846, -6.8, -3.846], [-3.846, -1.36, -3.846], [-7.693, -1.36, -3.846], [-5.77, -2.72, -3.846], [-1.923, -2.72, -3.846], [-5.77, -8.159, -3.846], [-9.616, -8.159, -3.846], [-5.77, -4.08, -1.923], [-1.923, -4.08, -1.923], [-5.77, -9.519, -1.923], [-9.616, -9.519, -1.923], [-3.846, 0.0, -1.923], [0.0, 0.0, -1.923], [-3.846, -5.44, -1.923], [-7.693, -5.44, -1.923], [-3.846, -1.36, 0.0], [-7.693, -1.36, 0.0], [-3.846, -6.8, 0.0], [-7.693, -6.8, 0.0], [-5.77, -8.159, 0.0], [-9.616, -8.159, 0.0], [-1.923, -2.72, 0.0], [-5.77, -2.72, 0.0], [-5.77, -9.519, 1.923], [-9.616, -9.519, 1.923], [-1.923, -4.08, 1.923], [-5.77, -4.08, 1.923], [-3.846, -5.44, 1.923], [-7.693, -5.44, 1.923], [0.0, 0.0, 1.923], [-3.846, 0.0, 1.923], [-3.846, -6.8, 3.846], [-7.693, -6.8, 3.846], [-7.693, -1.36, 3.846], [-3.846, -1.36, 3.846], [-1.923, -2.72, 3.846], [-5.77, -2.72, 3.846], [-9.616, -8.159, 3.846], [-5.77, -8.159, 3.846], [-1.935, -4.098, 5.746], [-5.755, -4.047, 5.812], [-9.607, -9.516, 5.736], [-5.786, -9.499, 5.794], [-0.006, 0.025, 5.74], [-3.847, -0.003, 5.81], [-7.676, -5.406, 5.765], [-3.856, -5.44, 5.762], [-7.725, -1.434, 7.576], [-9.604, -8.134, 7.613], [-3.832, -1.366, 7.767], [-1.945, -2.769, 7.669], [-7.702, -6.764, 7.685], [-5.764, -8.105, 7.71], [-3.841, -6.785, 7.683], [-5.764, -2.718, 7.798], [-9.601, -9.701, 9.313], [-0.143, 0.013, 9.346], [-7.719, -5.445, 9.65], [-2.007, -4.002, 9.662], [-3.88, -5.447, 9.608], [-5.79, -9.337, 9.726], [-3.761, -0.317, 9.889], [-5.8, -4.046, 9.762], [-8.071, -8.945, 11.186], [-0.443, -1.34, 11.385], [-11.124, -9.65, 11.457], [-2.665, -2.728, 11.539], [-5.373, -0.537, 11.705], [-7.723, -3.823, 11.781], [-5.609, -8.205, 11.888], [-7.517, -6.486, 11.807], [-3.897, -6.474, 11.694], [-6.449, -10.936, 12.334], [-5.286, -3.652, 12.285], [-9.703, -7.557, 12.608], [-7.322, -0.842, 13.8], [-5.588, -6.097, 13.682], [-3.398, -4.556, 13.663], [-9.266, -9.854, 13.835], [-4.512, -1.703, 13.781], [-1.6, -2.571, 13.854], [-7.293, -8.154, 13.964], [-4.531, -9.097, 13.987], [-8.457, -5.404, 13.955], [-6.426, -3.547, 14.821], [-2.658, -7.223, 15.094], [-6.47, -10.839, 15.08], [-3.541, -9.915, 16.448], [-7.33, -6.206, 16.418], [-3.544, -2.656, 16.242], [-0.647, -1.737, 16.397], [-8.406, -8.966, 16.441], [-4.491, -5.345, 16.29], [-5.485, -0.868, 16.352], [-5.474, -8.092, 16.43], [-1.645, -4.484, 16.443], [-6.448, -3.599, 17.573], [-6.401, -10.756, 17.681], [-2.589, -7.141, 17.689], [-7.34, -0.878, 18.974], [-7.364, -8.092, 18.978], [-3.497, -4.501, 18.958], [-1.646, -2.614, 18.947], [-9.306, -9.892, 18.992], [-5.512, -6.218, 18.919], [-4.479, -1.777, 18.846], [-4.47, -8.978, 19.005], [-8.331, -5.352, 19.021], [-6.406, -3.492, 20.228], [-6.449, -10.824, 20.256], [-2.577, -7.162, 20.286], [-3.521, -9.844, 21.608], [-7.37, -6.234, 21.586], [-3.505, -2.619, 21.445], [-0.661, -1.729, 21.54], [-8.339, -8.967, 21.526], [-4.545, -5.36, 21.548], [-5.487, -0.841, 21.424], [-5.504, -8.09, 21.533], [-1.646, -4.49, 21.571], [-6.462, -3.537, 22.862], [-6.422, -10.763, 22.845], [-2.558, -7.16, 22.949]]}}, {"contact_face": "(100)", "contact_strains_percent": [4.4, -1.6], "area_angstrom2": 83.7, "formula": "Au16Si104Ta48", "electron_barrier_eV": 0.32, "hole_barrier_eV": 0.8, "interface_energy_J_per_m2": 0.65, "rough_electron_barriers_at_the_semiconductors_upper_and_lower_faces_from_the_field_in_its_middle_eV": [0.25, 0.39], "k_mesh": [6, 2, 1], "largest_force_eV_per_angstrom": 0.086, "relaxation_settled": true, "thickest_mixed_layer_angstrom": 0.9, "contact_atoms": 64, "contact_atoms_over_3.6_angstrom_from_the_semiconductors": 37, "structure_from_the_learned_potential": {"lattice_angstrom": [[0.0, 5.44, 0.0], [-15.386, 0.0, 0.0], [-5.449, 0.33, 37.64]], "species": ["Ta", "Ta", "Ta", "Au", "Au", "Ta", "Ta", "Ta", "Au", "Ta", "Ta", "Ta", "Si", "Ta", "Ta", "Si", "Si", "Si", "Si", "Si", "Au", "Si", "Ta", "Si", "Si", "Si", "Si", "Si", "Si", "Si", "Si", "Si", "Si", "Si", "Si", "Si", "Si", "Si", "Si", "Si", "Si", "Si", "Si", "Si", "Si", "Si", "Si", "Si", "Si", "Si", "Si", "Si", "Si", "Si", "Si", "Si", "Si", "Si", "Si", "Si", "Si", "Si", "Si", "Si", "Si", "Si", "Si", "Si", "Si", "Si", "Si", "Si", "Si", "Si", "Si", "Si", "Si", "Si", "Si", "Si", "Si", "Si", "Si", "Si", "Si", "Si", "Si", "Si", "Si", "Si", "Si", "Si", "Si", "Si", "Si", "Si", "Si", "Si", "Si", "Si", "Si", "Si", "Si", "Si", "Si", "Si", "Si", "Si", "Si", "Si", "Si", "Si", "Ta", "Si", "Si", "Si", "Si", "Si", "Si", "Si", "Si", "Ta", "Ta", "Au", "Ta", "Ta", "Ta", "Ta", "Ta", "Au", "Ta", "Au", "Ta", "Ta", "Ta", "Ta", "Ta", "Ta", "Au", "Au", "Au", "Ta", "Ta", "Ta", "Ta", "Ta", "Ta", "Ta", "Ta", "Ta", "Ta", "Ta", "Ta", "Au", "Au", "Au", "Ta", "Ta", "Ta", "Ta", "Ta", "Ta", "Au", "Au", "Au", "Ta", "Ta", "Ta"], "cartesian_positions_angstrom": [[-10.192, 0.31, -14.961], [-5.146, 0.308, -15.012], [-15.358, 0.326, -14.809], [-2.635, 0.328, -13.87], [-12.72, 0.361, -13.786], [-1.306, 3.119, -13.772], [-14.029, 3.119, -13.723], [-6.407, 2.958, -13.825], [-7.664, 0.239, -13.847], [-8.906, 2.969, -13.778], [-3.891, 3.003, -13.763], [-11.432, 3.05, -13.66], [-15.381, 1.451, -12.381], [-5.094, 0.331, -12.257], [-10.254, 0.3, -12.2], [-15.373, 4.596, -11.922], [-2.51, 1.843, -11.753], [-12.777, 1.883, -11.698], [-12.634, 4.37, -11.676], [-7.616, 4.316, -11.652], [-2.632, 4.337, -11.479], [-5.349, 3.101, -11.449], [-7.651, 1.611, -11.446], [-9.922, 3.118, -11.385], [-11.567, 5.32, -9.726], [-0.009, 5.438, -9.655], [-9.646, 1.414, -9.666], [-5.666, 1.469, -9.652], [-3.837, 5.395, -9.6], [-13.424, 1.306, -9.521], [-1.956, 1.343, -9.512], [-7.652, 0.042, -9.455], [-11.512, 4.066, -7.732], [-15.376, 4.096, -7.714], [-9.645, 2.686, -7.68], [-13.454, 2.755, -7.691], [-5.732, 2.715, -7.656], [-3.865, 4.09, -7.662], [-1.92, 2.782, -7.672], [-7.692, 4.023, -7.657], [-13.453, 1.37, -5.778], [-9.617, 1.341, -5.758], [-5.77, 1.343, -5.754], [-1.914, 1.377, -5.775], [-11.54, -0.006, -5.794], [-7.695, -0.007, -5.761], [-3.838, 0.017, -5.755], [0.008, 0.013, -5.778], [-11.539, 4.08, -3.846], [-7.693, 4.08, -3.846], [-3.846, 4.08, -3.846], [0.0, 4.08, -3.846], [-9.616, 2.72, -3.846], [-5.77, 2.72, -3.846], [-1.923, 2.72, -3.846], [-13.462, 2.72, -3.846], [-9.616, 1.36, -1.923], [-5.77, 1.36, -1.923], [-1.923, 1.36, -1.923], [-13.462, 1.36, -1.923], [-7.693, 0.0, -1.923], [-3.846, 0.0, -1.923], [0.0, 0.0, -1.923], [-11.539, 0.0, -1.923], [-7.693, 4.08, 0.0], [-3.846, 4.08, 0.0], [0.0, 4.08, 0.0], [-11.539, 4.08, 0.0], [-5.77, 2.72, 0.0], [-1.923, 2.72, 0.0], [-13.462, 2.72, 0.0], [-9.616, 2.72, 0.0], [-5.77, 1.36, 1.923], [-1.923, 1.36, 1.923], [-13.462, 1.36, 1.923], [-9.616, 1.36, 1.923], [-3.846, 0.0, 1.923], [0.0, 0.0, 1.923], [-11.539, 0.0, 1.923], [-7.693, 0.0, 1.923], [-3.846, 4.08, 3.846], [0.0, 4.08, 3.846], [-11.539, 4.08, 3.846], [-7.693, 4.08, 3.846], [-1.923, 2.72, 3.846], [-13.462, 2.72, 3.846], [-9.616, 2.72, 3.846], [-5.77, 2.72, 3.846], [-1.921, 1.368, 5.812], [-13.468, 1.383, 5.769], [-9.628, 1.322, 5.723], [-5.77, 1.332, 5.744], [0.008, 0.02, 5.766], [-11.566, 0.001, 5.772], [-7.692, -0.004, 5.742], [-3.842, -0.007, 5.804], [-9.649, 2.727, 7.577], [-7.706, 4.009, 7.606], [-5.764, 2.648, 7.673], [-15.376, 4.125, 7.699], [-3.885, 4.037, 7.724], [-11.537, 4.066, 7.692], [-1.897, 2.767, 7.736], [-13.454, 2.715, 7.715], [-7.893, -0.002, 9.438], [-9.722, 1.49, 9.532], [-5.907, 1.282, 9.595], [-13.31, 1.227, 9.561], [-15.303, 5.446, 9.651], [-11.401, 5.326, 9.675], [-4.392, 4.847, 9.874], [-1.414, 1.933, 9.885], [-7.81, 2.022, 11.261], [-0.146, 3.423, 11.246], [-5.582, 3.418, 11.32], [-2.968, 1.974, 11.65], [-2.867, 4.816, 11.66], [-13.223, 2.294, 11.612], [-7.855, 4.698, 11.675], [-10.419, 1.803, 12.016], [-10.901, 4.916, 12.018], [-0.495, 0.559, 12.155], [-5.313, 0.73, 12.208], [-13.232, 0.473, 13.429], [-1.605, 3.4, 13.577], [-4.127, 3.388, 13.654], [-9.224, 3.412, 13.565], [-14.467, 3.275, 13.628], [-6.658, 3.421, 13.704], [-7.893, 0.724, 13.734], [-11.887, 3.246, 13.656], [-2.851, 0.684, 13.902], [-10.599, 0.601, 14.602], [-0.253, 0.618, 14.848], [-5.412, 0.672, 14.947], [-2.862, 2.017, 16.313], [-13.099, 1.952, 16.054], [-7.992, 2.008, 16.187], [-5.406, 3.381, 16.247], [-0.317, 3.336, 16.173], [-10.519, 3.326, 16.134], [-2.853, 4.735, 16.298], [-13.092, 4.691, 16.089], [-8.006, 4.738, 16.183], [-5.423, 0.657, 17.532], [-0.299, 0.618, 17.437], [-10.546, 0.614, 17.31], [-6.706, 3.376, 18.806], [-1.57, 3.376, 18.794], [-11.829, 3.333, 18.674], [-4.123, 3.383, 18.848], [-14.378, 3.335, 18.724], [-9.257, 3.374, 18.723], [-2.857, 0.657, 18.851], [-13.107, 0.626, 18.669], [-7.995, 0.659, 18.762], [-5.43, 0.655, 20.177], [-0.278, 0.637, 20.081], [-10.558, 0.633, 19.996], [-2.873, 2.02, 21.406], [-13.113, 1.968, 21.283], [-7.978, 2.014, 21.349], [-5.42, 3.375, 21.383], [-0.3, 3.354, 21.351], [-10.545, 3.356, 21.278], [-2.849, 4.75, 21.413], [-13.114, 4.696, 21.229], [-7.994, 4.741, 21.336]]}, "structure_relaxed_in_r2scan": {"lattice_angstrom": [[0.0, 5.44, 0.0], [-15.386, 0.0, 0.0], [-5.422, 0.249, 37.692]], "species": ["Ta", "Ta", "Ta", "Au", "Au", "Ta", "Ta", "Ta", "Au", "Ta", "Ta", "Ta", "Si", "Ta", "Ta", "Si", "Si", "Si", "Si", "Si", "Au", "Si", "Ta", "Si", "Si", "Si", "Si", "Si", "Si", "Si", "Si", "Si", "Si", "Si", "Si", "Si", "Si", "Si", "Si", "Si", "Si", "Si", "Si", "Si", "Si", "Si", "Si", "Si", "Si", "Si", "Si", "Si", "Si", "Si", "Si", "Si", "Si", "Si", "Si", "Si", "Si", "Si", "Si", "Si", "Si", "Si", "Si", "Si", "Si", "Si", "Si", "Si", "Si", "Si", "Si", "Si", "Si", "Si", "Si", "Si", "Si", "Si", "Si", "Si", "Si", "Si", "Si", "Si", "Si", "Si", "Si", "Si", "Si", "Si", "Si", "Si", "Si", "Si", "Si", "Si", "Si", "Si", "Si", "Si", "Si", "Si", "Si", "Si", "Si", "Si", "Si", "Si", "Ta", "Si", "Si", "Si", "Si", "Si", "Si", "Si", "Si", "Ta", "Ta", "Au", "Ta", "Ta", "Ta", "Ta", "Ta", "Au", "Ta", "Au", "Ta", "Ta", "Ta", "Ta", "Ta", "Ta", "Au", "Au", "Au", "Ta", "Ta", "Ta", "Ta", "Ta", "Ta", "Ta", "Ta", "Ta", "Ta", "Ta", "Ta", "Au", "Au", "Au", "Ta", "Ta", "Ta", "Ta", "Ta", "Ta", "Au", "Au", "Au", "Ta", "Ta", "Ta"], "cartesian_positions_angstrom": [[-10.209, 0.327, -14.994], [-5.158, 0.392, -15.01], [-15.333, 0.339, -14.816], [-2.614, 0.339, -13.908], [-12.694, 0.457, -13.784], [-1.304, 3.188, -13.776], [-14.047, 3.192, -13.814], [-6.394, 2.848, -13.83], [-7.676, 0.072, -13.801], [-8.931, 2.826, -13.815], [-3.885, 3.004, -13.757], [-11.434, 3.127, -13.646], [-15.342, 1.545, -12.369], [-5.054, 0.33, -12.237], [-10.305, 0.169, -12.206], [-15.332, 4.674, -11.968], [-2.431, 1.879, -11.766], [-12.888, 1.948, -11.706], [-12.724, 4.388, -11.684], [-7.651, 4.26, -11.613], [-2.611, 4.398, -11.479], [-5.396, 3.103, -11.438], [-7.656, 1.572, -11.431], [-9.881, 3.056, -11.397], [-11.585, 5.282, -9.73], [-0.032, 5.43, -9.661], [-9.688, 1.385, -9.668], [-5.646, 1.45, -9.664], [-3.829, 5.38, -9.589], [-13.433, 1.281, -9.529], [-1.968, 1.342, -9.51], [-7.68, 0.032, -9.47], [-11.52, 4.061, -7.718], [-15.377, 4.097, -7.711], [-9.652, 2.677, -7.694], [-13.461, 2.74, -7.696], [-5.732, 2.701, -7.671], [-3.866, 4.083, -7.651], [-1.914, 2.777, -7.665], [-7.695, 4.013, -7.657], [-13.461, 1.372, -5.776], [-9.62, 1.342, -5.762], [-5.774, 1.342, -5.758], [-1.913, 1.374, -5.772], [-11.548, -0.004, -5.79], [-7.698, -0.012, -5.764], [-3.837, 0.018, -5.754], [0.008, 0.009, -5.78], [-11.539, 4.08, -3.846], [-7.693, 4.08, -3.846], [-3.846, 4.08, -3.846], [0.0, 4.08, -3.846], [-9.616, 2.72, -3.846], [-5.77, 2.72, -3.846], [-1.923, 2.72, -3.846], [-13.462, 2.72, -3.846], [-9.616, 1.36, -1.923], [-5.77, 1.36, -1.923], [-1.923, 1.36, -1.923], [-13.462, 1.36, -1.923], [-7.693, 0.0, -1.923], [-3.846, 0.0, -1.923], [0.0, 0.0, -1.923], [-11.539, 0.0, -1.923], [-7.693, 4.08, 0.0], [-3.846, 4.08, 0.0], [0.0, 4.08, 0.0], [-11.539, 4.08, 0.0], [-5.77, 2.72, 0.0], [-1.923, 2.72, 0.0], [-13.462, 2.72, 0.0], [-9.616, 2.72, 0.0], [-5.77, 1.36, 1.923], [-1.923, 1.36, 1.923], [-13.462, 1.36, 1.923], [-9.616, 1.36, 1.923], [-3.846, 0.0, 1.923], [0.0, 0.0, 1.923], [-11.539, 0.0, 1.923], [-7.693, 0.0, 1.923], [-3.846, 4.08, 3.846], [0.0, 4.08, 3.846], [-11.539, 4.08, 3.846], [-7.693, 4.08, 3.846], [-1.923, 2.72, 3.846], [-13.462, 2.72, 3.846], [-9.616, 2.72, 3.846], [-5.77, 2.72, 3.846], [-1.92, 1.368, 5.807], [-13.468, 1.388, 5.772], [-9.627, 1.322, 5.718], [-5.779, 1.348, 5.756], [0.013, 0.02, 5.764], [-11.568, 0.003, 5.772], [-7.69, -0.006, 5.749], [-3.847, 0.005, 5.803], [-9.649, 2.731, 7.565], [-7.705, 4.031, 7.633], [-5.753, 2.666, 7.695], [-15.38, 4.132, 7.7], [-3.875, 4.056, 7.725], [-11.543, 4.064, 7.679], [-1.9, 2.772, 7.725], [-13.462, 2.718, 7.716], [-7.893, 0.023, 9.474], [-9.758, 1.508, 9.524], [-5.875, 1.326, 9.641], [-13.335, 1.227, 9.558], [-15.343, 5.464, 9.647], [-11.419, 5.326, 9.663], [-4.398, 4.841, 9.898], [-1.401, 1.976, 9.89], [-7.852, 2.01, 11.263], [-0.085, 3.461, 11.239], [-5.652, 3.406, 11.298], [-2.889, 1.914, 11.704], [-2.858, 4.802, 11.69], [-13.215, 2.212, 11.64], [-7.836, 4.689, 11.68], [-10.398, 1.798, 12.001], [-11.066, 4.956, 12.06], [-0.465, 0.559, 12.19], [-5.295, 0.714, 12.242], [-13.198, 0.401, 13.464], [-1.58, 3.355, 13.61], [-4.122, 3.344, 13.643], [-9.232, 3.428, 13.566], [-14.45, 3.247, 13.6], [-6.65, 3.378, 13.708], [-7.882, 0.689, 13.754], [-11.835, 3.188, 13.685], [-2.835, 0.619, 13.949], [-10.566, 0.551, 14.643], [-0.233, 0.645, 14.898], [-5.395, 0.657, 14.972], [-2.84, 2.0, 16.337], [-13.118, 1.945, 16.036], [-7.941, 2.01, 16.198], [-5.384, 3.392, 16.261], [-0.268, 3.397, 16.191], [-10.506, 3.252, 16.175], [-2.827, 4.707, 16.34], [-13.03, 4.677, 16.18], [-8.019, 4.734, 16.248], [-5.377, 0.661, 17.565], [-0.303, 0.658, 17.484], [-10.524, 0.568, 17.347], [-6.701, 3.436, 18.805], [-1.566, 3.279, 18.793], [-11.811, 3.422, 18.711], [-4.129, 3.321, 18.873], [-14.372, 3.428, 18.776], [-9.245, 3.399, 18.757], [-2.839, 0.578, 18.897], [-13.083, 0.765, 18.701], [-7.977, 0.732, 18.78], [-5.435, 0.605, 20.21], [-0.234, 0.569, 20.094], [-10.546, 0.665, 20.043], [-2.857, 1.995, 21.419], [-13.076, 1.936, 21.406], [-8.007, 2.004, 21.407], [-5.435, 3.298, 21.39], [-0.304, 3.3, 21.368], [-10.535, 3.4, 21.32], [-2.854, 4.724, 21.467], [-13.119, 4.677, 21.186], [-7.959, 4.724, 21.297]]}}], "notes_on_the_results": {"notes": ["in 2 of its 4 cells the two crystals have mixed, so the interface isn't abrupt: the barrier there is that of the mixed layer found, and not of the contact's own crystal and face, and the interface energy includes the heat of that reaction, as far as this thin cell and short search let it go"]}, "run_times": ["structure search with the learned potential PET-MAD, 4 runs (79 to 179 atoms): 394 to 683 s each on 16 vCPUs (AMD EPYC, Intel Xeon).", "r²SCAN relaxation in our DFT code, 4 runs (79 to 179 atoms): 126 to 530 s each on 16 vCPUs (AMD EPYC).", "r²SCAN single point in our DFT code (79 atoms): 367 s on 16 vCPUs (Intel Xeon).", "r²SCAN single point in our DFT code, 3 runs (119 to 179 atoms): 127 to 283 s each on 16 vCPUs (AMD EPYC, Intel Xeon)."]}